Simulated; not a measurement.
{"formula": "NbPd2Cu2", "space_group": "C2/m", "property": "orbital make-up of the electronic states", "method": {"name": "r²SCAN, with Löwdin's projections of the states", "program": "our DFT code", "known_error": "In our tests on 61 crystals, our DFT code and VASP agreed within 0.05 eV on a centre and 1 point on a share nine times in ten, but another choice of orbitals often changes a share by 10 to 60% of itself, and typically moves a centre by 0.1 eV, or by 0.3 for an early metal's d and 0.7 for a metal's p."}, "notes": ["Our DFT code projects the states on free atoms' orbitals, made orthogonal by Löwdin's method, and our own script averages over energy, so counts and shares are approximate.", "A shell's centre is the mean energy of the middle 80% of its filled states, over all its element's atoms, and its marks are the means around their 10% and 90% points. Its count includes its share of the bonds, so a formally empty shell has one too.", "Energies are from the Fermi level, and states are counted down to −12 eV, or −17 for Nb 4d. A shell may have gaps between its marks, so its centre is a mean and needn't be a level. Weight in a distant band can pull a mark far out, and the centre too.", "Densities of states are of both spins, and are converged to about 5%, except beside narrow peaks and in dips. Those at the Fermi level are averaged over about 0.1 eV, so beside a steep edge they take in its tail.", "The rest of the states lies in shells that aren't named, such as most elements' outer s, or in no orbital, as between the atoms. Most metals' empty p shells aren't projected on, so their neighbours' counts and shares take in part of that weight."], "values": {"filled_shells": {"Nb 4d": {"electrons_per_atom": 4.3, "centre_eV": -2.9, "lower_mark_eV": -5.4, "upper_mark_eV": -0.4}, "Pd 4d": {"electrons_per_atom": 9.2, "centre_eV": -3.57, "lower_mark_eV": -5.3, "upper_mark_eV": -1.6}, "Cu 3d": {"electrons_per_atom": 9.7, "centre_eV": -3.02, "lower_mark_eV": -4.5, "upper_mark_eV": -1.9}}, "states_at_the_fermi_level_per_eV_per_atom": 0.33, "mean_states_per_eV_per_atom_in_ranges_from_the_fermi_level": {"−1.5 to 0 eV": 0.64, "−0.3 to 0 eV": 0.47, "0 to 0.3 eV": 0.24, "0 to 1.5 eV": 0.62}, "shares_at_the_fermi_level_percent": {"Nb 4d": 45, "Pd 4d": 24, "Cu 3d": 7, "the rest": 23}, "states_at_the_fermi_level_per_eV_per_atom_of_its_element": {"Nb 4d": 0.75, "Pd 4d": 0.2, "Cu 3d": 0.059}}, "structure": {"cell": {"a": 8.621, "b": 3.739, "c": 6.089, "beta": 134.21}, "sites": [["Nb", "2a", 0, 0, 0], ["Pd", "4i", 0.4063, 0, 0.2034], ["Cu", "4i", 0.1984, 0, 0.5919]], "relaxed_in": "r²SCAN", "starting_structure": "a calculated one from the Alexandria database"}, "ground_state": {"method": "r²SCAN", "program": "our DFT code", "energy_above_hull_meV_per_atom": 38, "magnetic_order": "none"}, "notes_on_the_results": {"notes": ["Within 1.5 eV of the Fermi level the density of states, per eV and atom and averaged over about 0.1 eV, is highest (1.32) at +1.05 eV. Within 1.5 eV of the Fermi level it is lowest (0.21) at +0.35 eV."]}, "run_times": {"this_property": ["Our DFT code, r²SCAN single point with density of states (5 atoms, 11×11×11 k-mesh, 21×21×21 k-mesh for the density of states): 39 s on 16 vCPUs (AMD EPYC)."]}}